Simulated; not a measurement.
{"formula": "MgZnPtO4", "space_group": "Imma", "property": "surface energy and band edges", "of": {"face": "(1 0 1)", "terminations": ["Mg, with Zn at 0.72 Å beneath it as cut", "Zn, with 4 O at 0.58 Å beneath it as cut"]}, "method": {"name": "r²SCAN on a slab", "program": "dft"}, "notes": ["The cut breaks 9.5 Mg–O (2.04 to 2.11 Å) and 6.3 Zn–O (2.06 Å) bonds per nm², for the two new faces together.", "The slab's two sides differ, so its energy and stress are their means, and any pair of numbers is in the order of the terminations.", "The slab is bare and stoichiometric. A learned potential (PET-OMat) chose its cut.", "The values leave out spin–orbit coupling.", "The remaining notes are on the crystal's structure and ground state.", "The gap of an oxide of Zn, Cd, In or tetravalent Sn in r²SCAN is often half the real one."], "caution": "Some of these results are doubtful; see the notes after them.", "values": {"mean_surface_energy_J_per_m2": null, "ionisation_energy_eV": null, "electron_affinity_eV": null}, "structure": {"cell": {"a": 5.913, "b": 6.125, "c": 8.488}, "sites": [["Mg", "4c", 0.25, 0.25, 0.25], ["Zn", "4e", 0, 0.25, 0.6479], ["Pt", "4a", 0, 0, 0], ["O", "8h", 0, 0.0215, 0.2384], ["O", "8i", 0.2263, 0.25, 0.0025]], "relaxed_in": "r²SCAN", "starting_structure": "a calculated one from the Alexandria database", "slab": {"atoms": 70, "thickness_A": 24.3, "surface_cell": {"a": 6.01, "b": 6.01, "gamma": 118.7}}}, "ground_state": {"method": "r²SCAN", "program": "dft", "energy_above_hull_meV_per_atom": 0, "magnetic_order": "none"}, "notes_on_the_results": {"notes": ["As cut, the slab has an electric field inside, from a polar cut or from charge that passes between its sides, and it wasn't relaxed. Another termination of this face needn't have one. Such a field tilts a slab's levels, and makes its energy depend on its thickness. So its figures are unreliable, and none is given as a value."], "on_the_method": {"known_error": "None applies, since it gives no value."}}, "run_times": {"this_property": ["The learned potential PET-OMat, first guess at the structure, which DFT may not use (14 atoms): 8 s on 4 vCPUs (AMD EPYC).", "The learned potential PET-OMat, screening and relaxations of candidate slabs, 3 runs (at most 128 atoms): from 3.9 min (1 face) to 8.8 min (12 faces) on 16 vCPUs, summing to 17 min.", "r²SCAN single point, 13 runs: from 19 s (84 atoms, 4 k-points, cell with vacuum) to 5.8 min (70 atoms, 81 k-points, cell with vacuum) on 16 vCPUs, summing to 20 min.", "r²SCAN single point, 4 runs: from 9 s (14 atoms, 80 k-points) to 39 s (42 atoms, 9 k-points, cell with vacuum) on 4 vCPUs (Intel Xeon), summing to 72 s.", "r²SCAN single point, 3 runs: from 13 s (28 atoms, 128 k-points) to 31 s (84 atoms, 8 k-points, cell with vacuum) on 16 vCPUs, summing to 73 s.", "r²SCAN single point, 2 runs: 19 s (28 atoms, 40 k-points) and 27 s (14 atoms, 200 k-points) on 4 vCPUs (Intel Xeon).", "r²SCAN relaxation in a fixed cell (84 atoms, 6 k-points, cell with vacuum, 6 steps): 30 s on 16 vCPUs (AMD EPYC).", "r²SCAN relaxation in a fixed cell, 5 runs (cell with vacuum): from 16 s (42 atoms, 9 k-points, 5 steps) to 2.1 min (140 atoms, 6 k-points, 5 steps) on 16 vCPUs (Intel Xeon), summing to 6.5 min.", "r²SCAN single point with band energies, 3 runs (cell with vacuum): from 96 s (70 atoms, 25 k-points, bands at 22 k-points) to 6.5 min (140 atoms, 16 k-points, bands at 16 k-points) on 16 vCPUs (Intel Xeon), summing to 14 min.", "r²SCAN single point with band energies, 2 runs (14 atoms, bands at 1 k-point): 6 s (48 k-points) and 9 s (5×5×5 k-mesh) on 4 vCPUs (Intel Xeon).", "HSE06 single point with band energies (14 atoms, 5×5×5 k-mesh, bands at 2 k-points): 33 s on 16 vCPUs (Intel Xeon).", "HSE06 single point, 3 runs (cell with vacuum): from 2.0 min to 6.0 min (both of those: 84 atoms, 4 k-points) on 16 vCPUs (Intel Xeon), summing to 10 min.", "Together these used 19 vCPU-hours.", "These runs were for 5 cuts of its faces together."]}}